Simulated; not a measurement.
{"material": "amorphous Al₄₂B₂₉Si₂₉ oxide", "family": "silicate glasses and oxynitrides", "design": {"base": "Al", "second": "B", "second_percent": 29, "third": "Si", "third_percent": 29, "fourth": null, "fourth_percent": 0, "nitrogen": 0}, "nominal_atomic_percent": {"Al": 15.88, "B": 10.96, "O": 62.19, "Si": 10.96}, "method": "One cell of this glass, which learned potentials quenched from the melt and DFT then relaxed. One cell's values scatter about the glass's. Springs kept the hot anions from pairing. So fast a quench leaves more disorder than a real glass has, and the composition may really crystallise or unmix. VASP then calculated the cells in r²SCAN+rVV10 at one k-point, without spin. A cell counts as relaxed if no force is over 0.15 eV/Å. A learned potential proposes how the ions follow a strain or a field, and directions in which it slides are pinned. That can leave one cell's modulus a fifth too high. The moduli are Voigt's averages, an upper bound. Neighbours are counted within 1.32 times the cation's usual distance to its three nearest anions, and their means are over the cations. The mean bond length averages each kind of bond's median. The formation energy is from the elements' crystals and molecules, whose runs had their own cutoff and k-meshes, with no correction. The electrons' responses are plain r²SCAN's. The spectrum is of independent electrons on a finer mesh, with the empty bands raised by HSE06's shift. Tauc's line is fitted where α is 30,000 to 200,000 per cm, and no gap is given where it ends well below the cells' lowest transitions. The index is at 633 nm, from ε∞ in a finite field, with that spectrum's dispersion.", "check_against_measurements": {"summary": "Against measurements on dense films and bulk glasses of oxides and oxynitrides, this method's mean error, and its root-mean-square error in a change, were: density 1% low and 5% (45 cases); Young's modulus 18% low and 21% (29 cases); index 1% high and 3% (34 cases); dielectric constant κ 3% low and 37% (76 cases); Tauc gap 13% low and 23% (31 cases, and 1 with no value). Over amorphous materials of all sorts, they were 1% high and 2% for 50 bond lengths, and 1% high and 13% for 53 coordination numbers. No formation energy or thermal conductivity was compared.", "properties": {"density": {"bar": "met", "least_change_taken_as_resolved": "12%"}, "Young's modulus": {"bar": "missed, with an error in a change of 21% (23% among films), against a bar of 11% and 64% for predicting no change", "least_change_taken_as_resolved": "26%"}, "refractive index": {"bar": "missed, with an error in a change of 4.1% among films, against a bar of 3.5% and 19% for predicting no change", "least_change_taken_as_resolved": "7%"}, "dielectric constant κ": {"bar": "missed, with an error in a change of 37% (45% among films), against a bar of 15% and 90% for predicting no change", "least_change_taken_as_resolved": "57%"}, "Tauc gap": {"bar": "missed, with an error in a change of 23%, against a bar of 9% and 39% for predicting no change", "least_change_taken_as_resolved": "26%"}, "mean bond length": {"bar": "missed, with an error in a change of 2.7% among films, against a bar of 2% and 22% for predicting no change", "least_change_taken_as_resolved": "4%"}, "mean coordination number": {"bar": "missed, with an error in a change of 13% (15% among films), against a bar of 10% and 69% for predicting no change", "least_change_taken_as_resolved": "17%"}}}, "atoms_in_the_cell": {"Al": 15, "B": 11, "O": 61, "Si": 11}, "density_g_per_cm3": 2.567, "youngs_modulus_gpa": 78.707, "mean_coordination": 3.892, "mean_bond_length_angstrom": 1.647, "formation_energy_ev_per_atom": -2.919, "static_dielectric_constant": 5.859, "refractive_index": 1.566, "tauc_gap_ev": 6.424, "bulk_modulus_gpa": 49.48, "shear_modulus_gpa": 31.868, "electronic_dielectric_constant": 2.423, "hse06_gap_between_levels_at_gamma_ev": 5.905, "failures": [], "structure_from_the_learned_potential": {"cubic_cell_side_angstrom": 10.568, "positions_angstrom": {"Al": [[5.339, 2.353, 10.234], [10.464, 3.041, 2.889], [8.862, 0.989, 3.946], [7.803, 10.213, 9.641], [0.339, 1.306, 6.247], [3.916, 4.976, 7.113], [0.817, 4.485, 7.472], [5.569, 2.406, 7.486], [6.352, 0.238, 1.788], [10.539, 4.171, 0.055], [2.288, 7.149, 6.045], [5.524, 7.373, 6.311], [2.933, 3.372, 9.474], [10.2, 9.299, 4.475], [10.166, 6.028, 4.645]], "B": [[8.933, 7.574, 9.151], [4.889, 1.158, 5.47], [9.187, 6.436, 1.364], [7.84, 5.24, 3.026], [0.572, 0.319, 2.249], [6.677, 4.787, 6.512], [6.721, 6.665, 9.89], [1.731, 1.982, 0.973], [2.085, 8.945, 2.919], [4.763, 4.932, 9.807], [4.908, 7.965, 0.205]], "O": [[1.931, 6.707, 10.213], [9.766, 0.225, 5.387], [5.99, 1.242, 6.241], [10.371, 10.187, 1.281], [7.738, 9.987, 0.917], [7.967, 6.617, 9.385], [2.477, 2.048, 10.462], [5.932, 5.559, 9.679], [1.347, 2.142, 5.037], [6.258, 7.73, 0.028], [9.156, 3.756, 9.645], [1.758, 0.898, 1.794], [1.211, 4.094, 9.183], [7.382, 1.471, 2.843], [1.809, 8.205, 1.808], [10.339, 1.274, 2.991], [9.074, 3.353, 1.924], [5.53, 8.155, 7.834], [5.464, 8.361, 4.941], [10.172, 7.0, 8.955], [1.712, 6.317, 4.615], [1.355, 0.508, 7.352], [2.162, 8.845, 6.166], [9.305, 7.815, 1.435], [8.622, 1.17, 9.634], [3.748, 5.039, 8.846], [8.583, 5.493, 4.114], [5.449, 4.125, 6.806], [10.205, 2.786, 7.019], [6.221, 10.445, 8.946], [4.179, 7.118, 0.986], [3.262, 8.809, 3.555], [0.456, 4.614, 3.538], [4.454, 3.914, 0.1], [5.644, 9.492, 2.6], [2.985, 3.993, 4.062], [4.241, 2.404, 8.654], [6.665, 2.697, 8.85], [2.438, 4.001, 6.64], [2.44, 5.658, 2.066], [10.191, 4.975, 6.132], [3.78, 10.153, 7.828], [4.562, 0.279, 4.522], [1.649, 8.777, 8.678], [10.156, 7.705, 4.991], [8.822, 9.73, 3.324], [7.996, 5.91, 1.843], [6.898, 4.178, 3.029], [1.035, 9.763, 3.391], [10.192, 5.685, 0.885], [8.741, 8.887, 9.093], [7.06, 2.902, 0.566], [5.287, 1.094, 0.802], [6.703, 6.084, 6.309], [3.928, 6.479, 6.266], [1.54, 6.323, 7.532], [0.886, 3.097, 1.292], [7.735, 3.906, 6.528], [3.97, 2.187, 5.739], [4.311, 8.93, 10.048], [9.171, 2.739, 4.603]], "Si": [[2.568, 6.967, 1.104], [5.006, 9.442, 8.634], [7.542, 2.996, 2.129], [8.045, 2.641, 9.747], [9.212, 3.616, 5.976], [1.178, 7.267, 8.894], [2.658, 2.977, 5.295], [2.001, 5.156, 3.51], [9.054, 9.373, 1.705], [2.234, 9.762, 7.508], [4.769, 9.345, 3.917]]}}, "structure_relaxed_by_dft": {"cubic_cell_side_angstrom": 10.537, "positions_angstrom": {"Al": [[5.317, 2.344, 10.198], [10.417, 3.026, 2.88], [8.819, 0.985, 3.943], [7.798, 10.2, 9.596], [0.324, 1.301, 6.245], [3.891, 4.973, 7.085], [0.809, 4.468, 7.452], [5.541, 2.398, 7.445], [6.33, 0.226, 1.773], [10.516, 4.153, 0.055], [2.276, 7.14, 6.012], [5.506, 7.368, 6.304], [2.922, 3.361, 9.446], [10.152, 9.27, 4.492], [10.145, 6.008, 4.624]], "B": [[8.917, 7.553, 9.119], [4.9, 1.152, 5.431], [9.154, 6.409, 1.339], [7.801, 5.233, 2.999], [0.574, 0.306, 2.259], [6.649, 4.782, 6.488], [6.71, 6.652, 9.889], [1.739, 1.958, 0.976], [2.069, 8.908, 2.928], [4.747, 4.927, 9.788], [4.905, 7.959, 0.24]], "O": [[1.945, 6.673, 10.178], [9.715, 0.227, 5.39], [6.003, 1.238, 6.206], [10.347, 10.149, 1.276], [7.724, 9.978, 0.896], [7.958, 6.596, 9.378], [2.484, 2.027, 10.432], [5.912, 5.558, 9.673], [1.333, 2.119, 5.03], [6.256, 7.721, 0.06], [9.126, 3.776, 9.607], [1.77, 0.88, 1.81], [1.214, 4.076, 9.161], [7.346, 1.458, 2.832], [1.782, 8.145, 1.834], [10.296, 1.266, 2.984], [9.03, 3.343, 1.915], [5.502, 8.117, 7.844], [5.453, 8.385, 4.957], [10.155, 6.979, 8.92], [1.722, 6.298, 4.581], [1.344, 0.522, 7.356], [2.152, 8.836, 6.144], [9.262, 7.79, 1.409], [8.61, 1.19, 9.586], [3.738, 5.031, 8.816], [8.567, 5.491, 4.073], [5.418, 4.118, 6.776], [10.167, 2.784, 7.011], [6.214, 10.433, 8.91], [4.168, 7.108, 1.011], [3.257, 8.798, 3.547], [0.46, 4.578, 3.542], [4.431, 3.899, 0.104], [5.647, 9.419, 2.562], [2.991, 3.957, 4.056], [4.225, 2.394, 8.623], [6.639, 2.707, 8.805], [2.424, 3.982, 6.622], [2.436, 5.602, 2.042], [10.166, 4.962, 6.109], [3.777, 10.136, 7.805], [4.589, 0.313, 4.438], [1.657, 8.752, 8.659], [10.143, 7.675, 5.0], [8.789, 9.696, 3.316], [7.953, 5.887, 1.803], [6.853, 4.169, 3.018], [1.016, 9.726, 3.403], [10.176, 5.661, 0.889], [8.718, 8.867, 9.045], [7.026, 2.896, 0.551], [5.261, 1.09, 0.802], [6.682, 6.081, 6.29], [3.915, 6.476, 6.239], [1.548, 6.3, 7.498], [0.875, 3.069, 1.289], [7.705, 3.896, 6.502], [3.955, 2.149, 5.753], [4.309, 8.93, 10.048], [9.138, 2.732, 4.582]], "Si": [[2.559, 6.929, 1.108], [4.993, 9.426, 8.625], [7.497, 2.984, 2.12], [8.016, 2.656, 9.702], [9.18, 3.609, 5.956], [1.192, 7.239, 8.863], [2.651, 2.945, 5.291], [2.007, 5.119, 3.495], [9.023, 9.342, 1.693], [2.231, 9.745, 7.491], [4.768, 9.322, 3.884]]}}, "run_times": ["melt and quench on the learned potential PET-MAD-S 1.6 (with VASP's single points, to correct its pressure), 6 runs (98 to 103 atoms): 3,038 to 3,680 s each on 4 vCPUs (Intel Xeon).", "r²SCAN+rVV10 relaxation in VASP, 6 runs (98 to 103 atoms): 330 to 1,092 s each on 16 vCPUs (AMD EPYC, Intel Xeon).", "r²SCAN response to a field in VASP, 4 runs (98 to 103 atoms): 1,091 to 1,833 s each on 16 vCPUs (AMD EPYC).", "r²SCAN+rVV10 force constants in VASP, 4 runs (98 to 103 atoms): 356 to 699 s each on 16 vCPUs (AMD EPYC, Intel Xeon).", "r²SCAN+rVV10 elastic constants in VASP, 5 runs (98 to 103 atoms): 798 to 1,396 s each on 16 vCPUs (AMD EPYC).", "HSE06 levels in VASP, 4 runs (98 to 103 atoms): 99 to 204 s each on 16 vCPUs (AMD EPYC).", "r²SCAN optical spectrum in VASP, 4 runs (98 to 103 atoms): 304 to 572 s each on 16 vCPUs (AMD EPYC).", "r²SCAN+rVV10 elastic constants in VASP, with no result: 995 s on 16 vCPUs (AMD EPYC)."]}